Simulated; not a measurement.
{"series": "Responses to fields and strains: Hf0.5Zr0.5O2 with 2n Sc on cation sites and n anion vacancies, in a cell of 32 formula units, as a (001) film at 0% strain", "what_changes": "the number n", "about": "These values are gathered from the members' own records, and the series may have further members that aren't given here. A pair of members is compared in the methods that have both. The methods disagree on it if two put it in opposite orders, each by more than any stated margin, and it's otherwise too close to tell if one is within that margin. Signs are counted likewise. A percentage is null where the mean size is within the margin. Agreement between methods doesn't show that they're right.", "quantities": [{"quantity": "the polar phase's static permittivity normal to the film", "methods_and_checks": ["DFT, for one domain at 0 K, from structures that the learned potential PET-MAD proposed. Each functional has its own relaxations. Against measurements, the static permittivity of stress-free cells in r²SCAN+rVV10 had errors of −31 to +145% (8 values) in HfO2 and its alloys and −11 to +27% (6 values) in ZrO2 and its alloys."], "members": [{"member": "n = 0 (Hf16Zr16O64)", "r²SCAN+rVV10": 23.8, "r²SCAN": 24.6, "PBEsol": 24.6, "LDA": 23.0}, {"member": "n = 1 (Hf15Zr15Sc2O63)", "r²SCAN+rVV10": 24.3, "r²SCAN": 25.0, "PBEsol": 25.2, "LDA": 23.7}, {"member": "n = 2 (Hf14Zr14Sc4O62)", "note": "In LDA the polar cell lies 30% of the way from the pure phase to the tetragonal phase, so its piezoelectric constants can be far from an undistorted one's.", "r²SCAN+rVV10": 37.3, "r²SCAN": 34.2, "PBEsol": 36.7, "LDA": 36.7}], "agreement": {"margin": 0.3, "all methods": {"on_each_member's_sign": {"agree": 3, "disagree": 0}, "on_each_pair's_order": {"agree": 3, "disagree": 0}}, "r²SCAN against r²SCAN+rVV10": {"on_each_member's_sign": {"agree": 3, "disagree": 0}, "on_each_pair's_order": {"agree": 3, "disagree": 0}, "mean_difference": -0.533, "mean_absolute_difference_as_percent_of_the_mean_size": 5.4, "mean_absolute_difference_in_changes_between_members_as_percent_of_their_mean_size": 28.9}, "PBEsol against r²SCAN+rVV10": {"on_each_member's_sign": {"agree": 3, "disagree": 0}, "on_each_pair's_order": {"agree": 3, "disagree": 0}, "mean_difference": 0.367, "mean_absolute_difference_as_percent_of_the_mean_size": 2.7, "mean_absolute_difference_in_changes_between_members_as_percent_of_their_mean_size": 11.1}, "LDA against r²SCAN+rVV10": {"on_each_member's_sign": {"agree": 3, "disagree": 0}, "on_each_pair's_order": {"agree": 3, "disagree": 0}, "mean_difference": -0.667, "mean_absolute_difference_as_percent_of_the_mean_size": 2.3, "mean_absolute_difference_in_changes_between_members_as_percent_of_their_mean_size": 1.5}}}, {"quantity": "the polar phase's e33, in C/m²", "methods_and_checks": ["DFT, for one domain at 0 K, from structures that the learned potential PET-MAD proposed. Each functional has its own relaxations. Signs are for an axis along the polarisation, as counted from the fluorite structure. This quantity wasn't checked against measurements in HfO2 or ZrO2."], "members": [{"member": "n = 0 (Hf16Zr16O64)", "r²SCAN+rVV10": -1.52, "r²SCAN": -1.38, "PBEsol": -1.44, "LDA": -1.61}, {"member": "n = 1 (Hf15Zr15Sc2O63)", "r²SCAN+rVV10": -1.31, "r²SCAN": -1.18, "PBEsol": -1.26, "LDA": -1.43}, {"member": "n = 2 (Hf14Zr14Sc4O62)", "note": "In LDA the polar cell lies 30% of the way from the pure phase to the tetragonal phase, so its piezoelectric constants can be far from an undistorted one's.", "r²SCAN": -0.57, "PBEsol": -0.6, "LDA": -0.07}]}, {"quantity": "the polar phase's d33 with its plane clamped, in pm/V", "methods_and_checks": ["DFT, for one domain at 0 K, from structures that the learned potential PET-MAD proposed. Each functional has its own relaxations. Signs are for an axis along the polarisation, as counted from the fluorite structure. This quantity wasn't checked against measurements in HfO2 or ZrO2."], "members": [{"member": "n = 0 (Hf16Zr16O64)", "r²SCAN+rVV10": -3.88, "r²SCAN": -3.49, "PBEsol": -3.83, "LDA": -4.16}, {"member": "n = 1 (Hf15Zr15Sc2O63)", "r²SCAN+rVV10": -3.36, "r²SCAN": -2.99, "PBEsol": -3.34, "LDA": -3.66}, {"member": "n = 2 (Hf14Zr14Sc4O62)", "note": "In LDA the polar cell lies 30% of the way from the pure phase to the tetragonal phase, so its piezoelectric constants can be far from an undistorted one's.", "r²SCAN": -1.38, "PBEsol": -1.47, "LDA": -0.17}]}, {"quantity": "the tetragonal phase's static permittivity normal to the film, with its fourfold axis in the film's plane", "methods_and_checks": ["DFT, for one domain at 0 K, from structures that the learned potential PET-MAD proposed. Each functional has its own relaxations. Against measurements, the static permittivity of stress-free cells in r²SCAN+rVV10 had errors of −31 to +145% (8 values) in HfO2 and its alloys and −11 to +27% (6 values) in ZrO2 and its alloys."], "members": [{"member": "n = 0 (Hf16Zr16O64)", "r²SCAN+rVV10": 91.2, "r²SCAN": 117.8, "PBEsol": 100.1, "LDA": 71.7}, {"member": "n = 1 (Hf15Zr15Sc2O63)", "note": "Its own record lists a doubt. The tetragonal phase's ions don't respond linearly to fields of ±1 MV/cm in r²SCAN+rVV10, so its linear values may hold only for much smaller ones.", "r²SCAN+rVV10": 78.8, "r²SCAN": 181.2, "PBEsol": 85.8, "LDA": 63.0}, {"member": "n = 2 (Hf14Zr14Sc4O62)", "note": "In r²SCAN and PBEsol the tetragonal cell has distorted with the cell's own period, and only 52 to 57% of the Hf and Zr that could have eight bonds keep them. That can halve its permittivity. The other methods are in a less distorted form.", "r²SCAN+rVV10": 66.1, "r²SCAN": 44.4, "PBEsol": 45.2, "LDA": 48.4}], "agreement": {"margin": 0.7, "all methods": {"on_each_member's_sign": {"agree": 3, "disagree": 0}, "on_each_pair's_order": {"agree": 2, "disagree": 1}}, "r²SCAN against r²SCAN+rVV10": {"on_each_member's_sign": {"agree": 3, "disagree": 0}, "on_each_pair's_order": {"agree": 2, "disagree": 1}, "mean_difference": 35.8, "mean_absolute_difference_as_percent_of_the_mean_size": 63.8, "mean_absolute_difference_in_changes_between_members_as_percent_of_their_mean_size": 494.4}, "PBEsol against r²SCAN+rVV10": {"on_each_member's_sign": {"agree": 3, "disagree": 0}, "on_each_pair's_order": {"agree": 3, "disagree": 0}, "mean_difference": -1.67, "mean_absolute_difference_as_percent_of_the_mean_size": 15.6, "mean_absolute_difference_in_changes_between_members_as_percent_of_their_mean_size": 118.7}, "LDA against r²SCAN+rVV10": {"on_each_member's_sign": {"agree": 3, "disagree": 0}, "on_each_pair's_order": {"agree": 3, "disagree": 0}, "mean_difference": -17.7, "mean_absolute_difference_as_percent_of_the_mean_size": 22.4, "mean_absolute_difference_in_changes_between_members_as_percent_of_their_mean_size": 14.7}}}, {"quantity": "the monoclinic phase's static permittivity normal to the film, with its long axis (when stress-free) along the film's normal and its twofold axis in the film's plane", "methods_and_checks": ["DFT, for one domain at 0 K, from structures that the learned potential PET-MAD proposed. Each functional has its own relaxations. Against measurements, the static permittivity of stress-free cells in r²SCAN+rVV10 had errors of −31 to +145% (8 values) in HfO2 and its alloys and −11 to +27% (6 values) in ZrO2 and its alloys."], "members": [{"member": "n = 0 (Hf16Zr16O64)", "r²SCAN+rVV10": 15.4, "r²SCAN": 15.8, "PBEsol": 16.1, "LDA": 15.2}, {"member": "n = 1 (Hf15Zr15Sc2O63)", "r²SCAN+rVV10": 15.5, "r²SCAN": 15.9, "PBEsol": 16.2, "LDA": 15.3}, {"member": "n = 2 (Hf14Zr14Sc4O62)", "r²SCAN+rVV10": 15.6, "r²SCAN": 16.0, "PBEsol": 16.3, "LDA": 15.4}], "agreement": {"margin": 0.2, "all methods": {"on_each_member's_sign": {"agree": 3, "disagree": 0}, "on_each_pair's_order": {"agree": 0, "disagree": 0, "too_close_to_tell": 3}}, "r²SCAN against r²SCAN+rVV10": {"on_each_member's_sign": {"agree": 3, "disagree": 0}, "on_each_pair's_order": {"agree": 0, "disagree": 0, "too_close_to_tell": 3}, "mean_difference": 0.4, "mean_absolute_difference_as_percent_of_the_mean_size": 2.6, "mean_absolute_difference_in_changes_between_members_as_percent_of_their_mean_size": null}, "PBEsol against r²SCAN+rVV10": {"on_each_member's_sign": {"agree": 3, "disagree": 0}, "on_each_pair's_order": {"agree": 0, "disagree": 0, "too_close_to_tell": 3}, "mean_difference": 0.7, "mean_absolute_difference_as_percent_of_the_mean_size": 4.5, "mean_absolute_difference_in_changes_between_members_as_percent_of_their_mean_size": null}, "LDA against r²SCAN+rVV10": {"on_each_member's_sign": {"agree": 3, "disagree": 0}, "on_each_pair's_order": {"agree": 0, "disagree": 0, "too_close_to_tell": 3}, "mean_difference": -0.2, "mean_absolute_difference_as_percent_of_the_mean_size": 1.3, "mean_absolute_difference_in_changes_between_members_as_percent_of_their_mean_size": null}}}]}